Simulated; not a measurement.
{"formula": "Tl3PrSm2Se6", "space_group": "C2/m", "property": "refractive index and optical absorption", "method": {"name": "r²SCAN+rVV10 by independent particles, moved to HSE06's gap, without excitons, local fields, phonons or spin–orbit coupling", "program": "our DFT code", "known_error": "We have no test with 4f electrons held in the core, and in our tests on 54 other crystals with direct gaps over 1.2 eV, it missed the refractive index measured below the gap by 3% on average."}, "notes": ["If p, d or f levels of Tl form a band edge, spin–orbit coupling mixes them, which can brighten a weak or forbidden transition, though not one that parity forbids, and can shrink the spread between polarisations. The 4f electrons of Pr and Sm are held in the core, so every transition from or to them is missing, and the real crystal can absorb light below these onsets.", "The onsets share the error of HSE06's gap. In our tests on six semiconductors with 4f electrons in the core, HSE06's gap was narrower than the measured one, mostly an edge of absorption, by 0.35 eV on average and by up to 0.6.", "Coordinates of k are in the reciprocal axes of the conventional cell.", "The remaining notes are on the crystal's structure and ground state.", "Pr and Sm are calculated as trivalent, with their 4f electrons held in the core, so those moments and levels are left out. Their PAW files are pslibrary's, regenerated with an added f projector that was set by agreement with VASP.", "Sm's empty 4f level may really lie below the conduction band, and narrow the gap.", "The gap in r²SCAN+rVV10 is typically 20 to 30% too narrow, by our tests.", "The ground state's values with spin–orbit coupling are our DFT code's without it, plus the changes that VASP finds in r²SCAN, since our DFT code can't add it with our PAW files that hold 4f electrons in the core."], "caution": "Some of these results are doubtful; see the notes after them.", "structure": {"cell": {"a": 7.361, "b": 12.749, "c": 8.054, "beta": 107.73}, "sites": [["Tl", "2a", 0, 0, 0], ["Tl", "4g", 0, 0.3345, 0], ["Pr", "2d", 0, 0.5, 0.5], ["Sm", "4h", 0, 0.1668, 0.5], ["Se", "4i", 0.2315, 0, 0.7113], ["Se", "8j", 0.2403, 0.3306, 0.7126]], "relaxed_in": "r²SCAN+rVV10", "starting_structure": "a calculated one from the Alexandria database"}, "values": {"refractive_index_at_long_wavelengths": 2.74, "electronic_permittivity": 7.52, "refractive_index_at_589_nm": 3.02, "refractive_index_at_589_nm_by_polarisation": {"along b": 3.0, "along a": 3.0, "perpendicular to the ab plane": 3.06}, "birefringence_at_long_wavelengths": 0.047, "birefringence_at_589_nm": 0.062, "abbe_number": null, "onset_of_direct_absorption_at_1_per_μm_eV": 2.63, "onset_above_band_gap_eV": 0.97, "onset_of_direct_absorption_at_10_per_μm_eV": 3.39, "direct_absorption_at_589_nm_per_μm": 0, "efficiency_of_an_ideal_solar_cell_0.5_μm_thick_by_direct_absorption_percent": 5.8}, "ground_state": {"method": "r²SCAN+rVV10", "program": "our DFT code", "energy_above_hull_meV_per_atom": 1, "magnetic_order_without_4f_moments": "none"}, "notes_on_the_results": {"notes": ["Every transition is moved up by 0.29 eV, which makes the least direct gap 2.31 eV, as in HSE06. The band gap in HSE06 is 1.65 eV, and without phonons nothing is absorbed between the two.", "The transition across r²SCAN+rVV10's least direct gap, at the zone-boundary point k = (0, 0, 0.5), is weak: its Kane energy 2|p|²/m is 0.12 eV, as a mean over polarisations. The first transition at that point whose mean Kane energy is 1 eV or more lies 1.15 eV higher.", "Direct absorption that is under 1 per μm, but can still matter in a thick piece, begins at the least direct gap of 2.31 eV.", "Some polarisation reaches 1 per μm at 2.60 eV, and at 2.71 eV all of them do, a spread of 0.12 eV. The first polarisation lies nearly perpendicular to the ab plane and the last along b, 90° apart.", "Up to 9 eV, the mean ε₂, smoothed by 0.1 eV, has peaks of 13 at 3.8 eV, 15 at 5.0 eV and 3.3 at 8.2 eV.", "The mean index rises by 0.2943 from 656 to 486 nm, for an Abbe number of 6.9, which doesn't count, since the crystal absorbs at or near those wavelengths.", "Sunlight (AM1.5G) offers 24.0 mA/cm² above the band gap of 1.65 eV, of which a film 500 nm thick on a mirror, with no reflection at its front, absorbs 4.8 by direct transitions. With only the radiative loss of a perfect absorber with that gap, a film's efficiency would be 5.8%. With so indirect a gap a real film also absorbs with a phonon's help, as silicon does, and could be far more efficient.", "Spin–orbit coupling, which is left out, narrows the least direct gap by an estimated 0.16 eV, and may move the onsets by as much."]}, "run_times": {"this_property": ["Our DFT code, HSE06 single point with band energies (12 atoms, 45 k-points, bands at 6 k-points): 7.5 min on 16 vCPUs (Intel Xeon).", "Our DFT code, r²SCAN+rVV10 single point with independent-particle optics (12 atoms, 48 k-points, 163 bands, k·p interpolation between the k-points): 4.0 min on 4 vCPUs (Intel Xeon).", "Our DFT code, r²SCAN+rVV10 single point with independent-particle optics (12 atoms, 48 k-points, 1 k-point for the optics, 38 empty bands): 61 s on 4 vCPUs (Intel Xeon).", "Together these used 2.3 vCPU-hours."]}}